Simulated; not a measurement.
{"formula": "CaAg2GeS4", "space_group": "I222", "property": "Pockels effect", "method": {"name": "r²SCAN perturbation theory for χ⁽²⁾, the Raman tensors, the Born charges and the vibrations at Γ, in a clamped cell at 0 K and at low optical frequency", "program": "The DFT code, with our own scripts for combining those by Veithen, Gonze and Ghosez's formula", "known_error": "In our tests on three crystals whose gaps in r²SCAN are under 1.5 eV, CdSe's r was 0.9 times the measured one, GaAs's 1.4 times, and CuCl's had the wrong sign."}, "notes": ["r is in Voigt's notation, with x, y and z along a, b and c. Symmetry gives the entries that aren't listed, and all change sign in the inverted crystal.", "Each largest value is over all polarisations of the light and directions of the field. The field's sense, which isn't given, is the one that makes r positive, and its parts' signs follow that.", "A field E changes the refractive index n by −n³rE/2.", "A direction in square brackets is a lattice vector's.", "The remaining notes are on the crystal's structure and ground state.", "r²SCAN puts Cu's and Ag's filled d levels too high, so such a compound's gap is typically 0.6 to 1.1 eV too narrow, and can close."], "structure": {"cell": {"a": 6.842, "b": 7.147, "c": 7.164}, "sites": [["Ag", "4g", 0, 0.2914, 0], ["Ca", "2b", 0.5, 0, 0], ["Ge", "2c", 0, 0, 0.5], ["S", "8k", 0.1866, 0.1817, 0.3225]], "relaxed_in": "r²SCAN", "starting_structure": "a calculated one, made by putting other elements into a structure from the Materials Project or the Crystallography Open Database and relaxing it with the learned potential PET-OMat"}, "values": {"largest_r_pm_per_V": 2.97, "largest_n3r_pm_per_V": 45.2, "largest_n3r_over_the_permittivity_along_the_field_pm_per_V": 2.97, "of_the_largest_r": {"light_polarised": "along [110]", "field": "along c", "electrons_part_pm_per_V": 0.64, "ions_part_pm_per_V": 2.33, "clamped_permittivity_along_the_field": 20.2, "vibrations_that_give_most": [{"frequency_cm-1": 76, "part_pm_per_V": 1.09, "kinetic_energy": "52% on Ca, 18% on Ge, 16% on S and 14% on Ag"}, {"frequency_cm-1": 263, "part_pm_per_V": 0.78, "kinetic_energy": "72% on S, 16% on Ag and 13% on Ge"}, {"frequency_cm-1": 55, "part_pm_per_V": 0.41, "kinetic_energy": "41% on Ag, 25% on Ca and 25% on S"}]}, "of_the_largest_n3r": {"light_polarised": "at θ = 76° from z and φ = 41° from x", "field": "at θ = 20° from z and φ = 36° from x", "refractive_index": 2.488, "r_pm_per_V": 2.93, "electrons_part_pm_per_V": 0.65, "ions_part_pm_per_V": 2.28, "vibrations_that_give_most": [{"frequency_cm-1": 76, "part_pm_per_V": 0.96, "kinetic_energy": "52% on Ca, 18% on Ge, 16% on S and 14% on Ag"}, {"frequency_cm-1": 263, "part_pm_per_V": 0.68, "kinetic_energy": "72% on S, 16% on Ag and 13% on Ge"}]}, "of_the_largest_n3r_over_the_permittivity": {"light_polarised": "at θ = 52° from z and φ = 40° from x", "field": "at θ = 70° from z and φ = 56° from x", "refractive_index": 2.513, "r_pm_per_V": 2.38, "electrons_part_pm_per_V": 0.66, "ions_part_pm_per_V": 1.72, "clamped_permittivity_along_the_field": 12.7, "vibrations_that_give_most": [{"frequency_cm-1": 53, "part_pm_per_V": 0.53, "kinetic_energy": "85% on Ag"}]}, "r_pm_per_V": {"r63": 2.97, "r41": 2.56, "r52": 1.59}, "electrons_parts_pm_per_V": {"r63": 0.64, "r41": 0.67, "r52": 0.54}, "ions_parts_pm_per_V": {"r63": 2.33, "r41": 1.89, "r52": 1.05}, "refractive_indices_for_light_polarised": {"along a": 2.61, "along b": 2.342, "along c": 2.553}}, "ground_state": {"method": "r²SCAN", "program": "dft", "energy_above_hull_meV_per_atom": 33, "magnetic_order": "none"}, "notes_on_the_results": {"notes": ["The electrons' response keeps r²SCAN's own gap, which is about 0.7 eV on its k-mesh, though a mesh can miss the band edges. The cell is clamped, as above its acoustic resonances, so the part that a piezoelectric strain adds is left out."]}, "run_times": {"this_property": ["r²SCAN DFPT Raman tensors and χ⁽²⁾ with their ground state (8 atoms, 4×4×4 k-mesh, 8×8×8 k-mesh for the density and further k-points of its own for the field's response): 3.1 min on 16 vCPUs (AMD EPYC).", "r²SCAN DFPT Γ-point phonons, permittivity and Born charges with their ground state (8 atoms, 5×5×5 k-mesh, further k-points of its own for the field's response): 30 s on 16 vCPUs (AMD EPYC).", "Together these used 58 vCPU-minutes."]}}